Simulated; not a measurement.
{"series": "Ions by the loss of CO from Ru(allyl)Cl(CO)ₙ, in the gas", "what_changes": "the number of CO ligands, n", "about": "These values are gathered from the members' own records, and the series may have further members that aren't given here. A pair of members is compared in the methods that have both. The methods disagree on it if two put it in opposite orders, each by more than any stated margin, and it's otherwise too close to tell if one is within that margin. Signs are counted likewise. A percentage is null where the mean size is within the margin. Agreement between methods doesn't show that they're right.", "quantities": [{"quantity": "the threshold at 0 K of dissociative ionisation, in eV", "methods_and_checks": ["A threshold is the least energy that an electron has to bring for the parts at rest, with no barrier or resonance calculated, and a negative one means that the step gives out energy. Single points in PySCF, in a triple-zeta basis with diffuse functions (quadruple zeta for CCSD(T)), on ωB97X-D3(BJ) structures, with a shared spin–orbit shift and, unless the value is vertical, zero-point energy. A member may never have been made. Each ion has the lowest form that any start reached. Other isomers weren't searched for, and may lie lower. The check that follows covers only the members that are marked as within it. On 16 measured thresholds of dissociative ionisation (of halomethanes, three hydrides and three carbonyls), ωB97M-V is off by a mean of 0.25 eV (2.1%), which passes the limit of 3% that was set beforehand, as do its trends."], "members": [{"member": "e⁻ + Ru(allyl)Cl(CO)2 → Ru(allyl)Cl(CO)⁺ + CO + 2 e⁻", "ωB97M-V": 9.28, "PBE0-D3(BJ)": 9.45, "r²SCAN-D4": 9.58, "B2GP-PLYP-D3(BJ)": 9.67}, {"member": "e⁻ + Ru(allyl)Cl(CO)3 → Ru(allyl)Cl(CO)2⁺ + CO + 2 e⁻", "ωB97M-V": 9.63, "PBE0-D3(BJ)": 9.77, "r²SCAN-D4": 9.79, "B2GP-PLYP-D3(BJ)": 10.0}], "agreement": {"margin": 0.05, "all methods": {"on_each_member's_sign": {"agree": 2, "disagree": 0}, "on_each_pair's_order": {"agree": 1, "disagree": 0}}, "PBE0-D3(BJ) against ωB97M-V": {"on_each_member's_sign": {"agree": 2, "disagree": 0}, "on_each_pair's_order": {"agree": 1, "disagree": 0}, "mean_difference": 0.155, "mean_absolute_difference_as_percent_of_the_mean_size": 1.6, "mean_absolute_difference_in_changes_between_members_as_percent_of_their_mean_size": 8.6}, "r²SCAN-D4 against ωB97M-V": {"on_each_member's_sign": {"agree": 2, "disagree": 0}, "on_each_pair's_order": {"agree": 1, "disagree": 0}, "mean_difference": 0.23, "mean_absolute_difference_as_percent_of_the_mean_size": 2.4, "mean_absolute_difference_in_changes_between_members_as_percent_of_their_mean_size": 40.0}, "B2GP-PLYP-D3(BJ) against ωB97M-V": {"on_each_member's_sign": {"agree": 2, "disagree": 0}, "on_each_pair's_order": {"agree": 1, "disagree": 0}, "mean_difference": 0.38, "mean_absolute_difference_as_percent_of_the_mean_size": 4.0, "mean_absolute_difference_in_changes_between_members_as_percent_of_their_mean_size": 5.7}}}, {"quantity": "the threshold at 0 K of dissociative attachment, with the electron on what remains, in eV", "methods_and_checks": ["A threshold is the least energy that an electron has to bring for the parts at rest, with no barrier or resonance calculated, and a negative one means that the step gives out energy. Single points in PySCF, in a triple-zeta basis with diffuse functions (quadruple zeta for CCSD(T)), on ωB97X-D3(BJ) structures, with a shared spin–orbit shift and, unless the value is vertical, zero-point energy. A member may never have been made. Each ion has the lowest form that any start reached. Other isomers weren't searched for, and may lie lower. Thresholds of attachment aren't checked against measurements."], "members": [{"member": "e⁻ + Ru(allyl)Cl(CO)2 → Ru(allyl)Cl(CO)⁻ + CO", "ωB97M-V": -0.63, "PBE0-D3(BJ)": -0.42, "r²SCAN-D4": -0.26, "B2GP-PLYP-D3(BJ)": -0.38}, {"member": "e⁻ + Ru(allyl)Cl(CO)3 → Ru(allyl)Cl(CO)2⁻ + CO", "ωB97M-V": -0.5, "PBE0-D3(BJ)": -0.39, "r²SCAN-D4": -0.46, "B2GP-PLYP-D3(BJ)": -0.41}], "agreement": {"margin": 0.05, "all methods": {"on_each_member's_sign": {"agree": 2, "disagree": 0}, "on_each_pair's_order": {"agree": 0, "disagree": 1}}, "PBE0-D3(BJ) against ωB97M-V": {"on_each_member's_sign": {"agree": 2, "disagree": 0}, "on_each_pair's_order": {"agree": 0, "disagree": 0, "too_close_to_tell": 1}, "mean_difference": 0.16, "mean_absolute_difference_as_percent_of_the_mean_size": 28.3, "mean_absolute_difference_in_changes_between_members_as_percent_of_their_mean_size": 76.9}, "r²SCAN-D4 against ωB97M-V": {"on_each_member's_sign": {"agree": 2, "disagree": 0}, "on_each_pair's_order": {"agree": 0, "disagree": 1}, "mean_difference": 0.205, "mean_absolute_difference_as_percent_of_the_mean_size": 36.3, "mean_absolute_difference_in_changes_between_members_as_percent_of_their_mean_size": 253.8}, "B2GP-PLYP-D3(BJ) against ωB97M-V": {"on_each_member's_sign": {"agree": 2, "disagree": 0}, "on_each_pair's_order": {"agree": 0, "disagree": 0, "too_close_to_tell": 1}, "mean_difference": 0.17, "mean_absolute_difference_as_percent_of_the_mean_size": 30.1, "mean_absolute_difference_in_changes_between_members_as_percent_of_their_mean_size": 123.1}}}]}